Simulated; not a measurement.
{"formula": "K2SrV4O12", "space_group": "P4/nbm", "property": "relaxed structure and formation energy", "method": {"name": "r²SCAN", "program": "dft", "known_error": "On oxides and halides in our tests, it missed measured formation enthalpies by 0.07 eV per atom and volumes by 1% on average. Its competing phases and elements may have used one too. Put on one zero, their energies agreed within 0.13 meV per atom in nine of ten, but about one magnetic run in fifty ended in another state."}, "notes": ["A learned potential took the relaxation's first steps, and DFT finished it. No distortion of lower symmetry was looked for, except any that an order of spins or orbitals brings, so the crystal may be unstable against one.", "The hull is built from a list of measured and predicted phases of these elements, in the same method. Most of those were relaxed by a learned potential and then loosely by DFT, which in a few left the potential's cell as it was.", "In our tests the cohesive energies of 22 transition metals missed by 0.4 eV per atom on average, and a compound carries its elements' errors in proportion.", "A label such as O1 counts that element's sites, in the structure's order.", "The formation energy is relative to bcc K, fcc Sr (ferromagnetic in r²SCAN, unlike the real metal; the moments lower that metal by about 8 meV per Sr atom), bcc V and O₂ molecules.", "Our list of phases has no other structure of this formula, so none was compared.", "In a chromate or an alkali metal's vanadate, the gap in r²SCAN can be too wide, as four were by 15 to 23% in our tests."], "structure": {"origin_choice": 2, "cell": {"a": 10.898, "c": 5.343}, "sites": [["K", "4e", 0, 0, 0], ["Sr", "2a", 0.25, 0.25, 0], ["V", "8l", 0.5301, 0.25, 0.5], ["O", "8m", 0.1259, 0.8741, 0.3958], ["O", "16n", 0.0552, 0.2046, 0.2641]], "relaxed_in": "r²SCAN", "before_relaxation": {"source": "a measured one from the Crystallography Open Database", "space_group": "P4/nbm", "origin_choice": 2, "cell": {"a": 10.941, "c": 5.316}, "sites": [["K", "4e", 0, 0, 0], ["Sr", "2a", 0.25, 0.25, 0], ["V", "8l", 0.5328, 0.25, 0.5], ["O", "8m", 0.1251, 0.8749, 0.4], ["O", "16n", 0.0542, 0.2062, 0.2625]]}}, "values": {"formation_energy_eV_per_atom": -2.69, "energy_above_hull_meV_per_atom": 0, "cohesive_energy_eV_per_atom": 5.65, "band_gap_eV": 3.4, "gap_is_direct": true, "least_direct_gap_eV": 3.4, "density_g_per_cm3": 2.94, "volume_Å3_per_atom": 16.7, "magnetic_order": "none", "dimensions_of_bonding": 3, "is_polar": false, "nearest_neighbours_Å": {"V–O": 1.64, "Sr–O": 2.6, "K–O": 2.71}, "neighbours": {"K": "6 O (4 at 2.71 and 2 at 2.87 Å) [KO₆ octahedron, angles 84 to 96°; 4 more O at 3.57 Å]", "Sr": "8 O at 2.60 Å", "V": "4 O (2 at 1.64 and 2 at 1.80 Å) [VO₄ tetrahedron]", "O1": "2 V at 1.80 Å (141° apart) and 1 K at 2.87 Å", "O2": "1 V at 1.64 Å, 1 Sr at 2.60 Å and 1 K at 2.71 Å"}, "shortest_distances_of_other_pairs_Å": {"V–V": 3.39, "K–V": 3.83, "K–Sr": 3.85}, "lowest_mixture_of_other_formulas": [{"formula": "K3V5O14", "space_group": "P31m", "share_of_atoms": 0.579, "formation_energy_eV_per_atom": -2.544, "structure_is_from": "the Materials Project"}, {"formula": "Sr2V2O7", "space_group": "P-1", "share_of_atoms": 0.289, "formation_energy_eV_per_atom": -3.033, "structure_is_from": "the Materials Project"}, {"formula": "KVO3", "space_group": "Pbcm", "share_of_atoms": 0.132, "formation_energy_eV_per_atom": -2.543, "structure_is_from": "the Materials Project"}], "energy_above_that_mixture_meV_per_atom": -4}, "measured": ["Measured at an unlisted temperature: a = 10.941 Å and c = 5.316 Å (Zhurnal Neorganicheskoi Khimii 48, 2074, 2003; COD 1540000). The relaxed volume is 0.3% smaller. In the measured cell, the relaxed fractional coordinates put every atom within 0.03 Å of its measured place.", "Measured: volume 16.75 Å³/atom (diffraction)."], "notes_on_the_results": {"notes": ["Through its 8 O, Sr shares corners with 8 V. Through its 4 O, V shares corners with 2 Sr and 2 V (V–O–V 141°). That count leaves out K.", "The relaxed crystal is itself among the listed phases, one from the Materials Project, and the Materials Project or the COD lists a sample in its space group.", "No moments survive from a start with parallel spins.", "The band gap is direct, at Γ."]}, "run_times": {"relaxation_and_ground_state": ["The learned potential PET-OMat, first guess at the structure, which DFT may not use (38 atoms): 14 s on 4 vCPUs (AMD EPYC).", "r²SCAN single point, 2 runs (38 atoms): 13 s (72 k-points) and 17 s (24 k-points, spin-polarised) on 16 vCPUs (AMD EPYC).", "r²SCAN relaxation (38 atoms, 24 k-points, 7 steps): 23 s on 16 vCPUs (AMD EPYC).", "r²SCAN single point with band energies (38 atoms, 24 k-points, bands at 27 k-points): 17 s on 16 vCPUs (AMD EPYC).", "r²SCAN single point with band energies (38 atoms, 24 k-points, bands at 3 k-points): 23 s on 4 vCPUs (AMD EPYC).", "Together these used 21 vCPU-minutes."]}}